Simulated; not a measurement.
{"formula": "Cu2HgSiTe2S2", "space_group": "C2", "property": "self-trapping of a carrier as a small polaron", "of": {"carrier": "electron"}, "method": {"name": "r²SCAN supercell at one k-point, searched from several distortions in PBEsol, with the carrier's self-interaction avoided by taking its energy from an orbital of the distorted, neutral cell and its forces from a run with a twentieth of it", "program": "VASP 6.6.1, with our DFT code for the permittivities", "known_error": "In 34 cases in oxides and halides, of which only three were free holes, it agreed with measurement on whether a carrier traps itself."}, "notes": ["A starting distortion around a single atom was calculated for Hg, and for no other element.", "Only a few of the crystal's bonds and sites were distorted, so a trap elsewhere isn't ruled out.", "The values leave out spin–orbit coupling.", "The remaining notes are on the crystal's structure and ground state.", "r²SCAN puts Cu's and Ag's filled d levels too high, so such a compound's gap is typically 0.6 to 1.1 eV too narrow, and can close."], "values": {"trapping_energy_eV": 0.0}, "structure": {"cell": {"a": 12.314, "b": 5.816, "c": 5.8, "beta": 116.01}, "sites": [["Cu", "4c", 0.2499, 0, 0.3033], ["Hg", "2a", 0, 0.5007, 0], ["Si", "2b", 0, 0.0482, 0.5], ["Te", "4c", 0.1412, 0.7927, 0.861], ["S", "4c", 0.1261, 0.2376, 0.4032]], "relaxed_in": "r²SCAN", "starting_structure": "a calculated one from the Open Quantum Materials Database"}, "ground_state": {"method": "r²SCAN", "program": "our DFT code", "energy_above_hull_meV_per_atom": 76, "magnetic_order": "none"}, "notes_on_the_results": {"notes": ["The supercell has 48 atoms, and its images lie 10.8 Å apart. In that cell, at one mean-value k-point, away from Γ, VASP relaxed one starting distortion with PBEsol, in which it never bound the electron, and then that one with r²SCAN. In r²SCAN, at that k-point, the undistorted cell's lowest empty orbital is 38% on Hg, 24% on S, 23% on Te and 11% on Cu, counting only what lies within spheres about the atoms, which would miss much of it if it is s-like.", "No self-trapped electron was found. From the likeliest starting structure it spread too far to count as localised in both functionals, even when the forces that it exerts on the atoms were artificially increased. So the trapping energy is given as 0. A large polaron, wider than the cell, isn't ruled out."]}, "run_times": {"this_property": ["Our DFT code, r²SCAN single point (8 atoms, 48 k-points): 9 s on 4 vCPUs (AMD EPYC).", "Our DFT code, r²SCAN DFPT permittivity and Born charges with their ground state (8 atoms, 50 k-points): 2.5 min on 16 vCPUs (AMD EPYC).", "Our DFT code, r²SCAN DFPT Γ-point phonons with their ground state (8 atoms, 50 k-points): 13 min on 16 vCPUs (Intel Xeon).", "pydefect, finite-size charge corrections: 3 s on 4 vCPUs (AMD EPYC)."]}}